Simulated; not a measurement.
{"formula": "Li4Mn3O7", "space_group": "P-1", "property": "refractive index and optical absorption", "method": {"name": "r²SCAN+U by independent particles, moved to HSE06's gap, without excitons, local fields, phonons or spin–orbit coupling", "program": "dft", "known_error": "We have no test on magnets, and in our tests on 54 other crystals with direct gaps over 1.2 eV, it missed the refractive index measured below the gap by 3% on average."}, "notes": ["In a magnet one shift for all transitions is crude, and those within an ion's own shell, which colour many such crystals, are missing.", "The onsets share the error of HSE06's gap. In our tests on 44 magnetic insulators of 3d metals, HSE06 missed the measured gap, mostly an edge of absorption, by 0.7 eV on average, and was usually too wide.", "Coordinates of k are in the reciprocal axes of the conventional cell.", "The remaining notes are on the crystal's structure and ground state.", "In our tests on oxides, the gap in r²SCAN with a U missed measured ones by 0.5 eV on average, and was about as often too wide as too narrow.", "r²SCAN+U can choose the wrong magnetic order, or give one to a crystal that really has none."], "caution": "The crystal's structure or ground state is in some doubt; see the notes after the results.", "values": {"refractive_index_at_long_wavelengths": 2.12, "electronic_permittivity": 4.5, "refractive_index_at_589_nm": 2.21, "refractive_index_at_589_nm_by_polarisation": {"at 32° from a": 2.07, "at 22° from b": 2.2, "at 32° from c": 2.33}, "birefringence_at_long_wavelengths": 0.235, "birefringence_at_589_nm": 0.262, "abbe_number": 17, "onset_of_direct_absorption_at_1_per_μm_eV": 3.06, "onset_above_band_gap_eV": 0.31, "onset_of_direct_absorption_at_10_per_μm_eV": 4.03, "direct_absorption_at_589_nm_per_μm": 0, "efficiency_of_an_ideal_solar_cell_0.5_μm_thick_by_direct_absorption_percent": 3.6}, "structure": {"cell": {"a": 5.01, "b": 5.276, "c": 9.926, "alpha": 102.6, "beta": 101.4, "gamma": 95.51}, "sites": [["Li", "1a", 0, 0, 0], ["Li", "1b", 0, 0, 0.5], ["Li", "2i", 0.1368, 0.5715, 0.1436], ["Li", "2i", 0.2976, 0.1671, 0.2866], ["Li", "2i", 0.4039, 0.7058, 0.4334], ["Mn", "2i", 0.1432, 0.5697, 0.642], ["Mn", "2i", 0.285, 0.1409, 0.782], ["Mn", "2i", 0.4269, 0.7136, 0.9285], ["O", "2i", 0.027, 0.7459, 0.3218], ["O", "2i", 0.0827, 0.7671, 0.8168], ["O", "2i", 0.1968, 0.3795, 0.4663], ["O", "2i", 0.2312, 0.3388, 0.9625], ["O", "2i", 0.3302, 0.8937, 0.6186], ["O", "2i", 0.3691, 0.911, 0.1049], ["O", "2i", 0.4848, 0.5151, 0.7496]], "relaxed_in": "r²SCAN+U (U = 1.7 eV on Mn)", "starting_structure": "a calculated one from the Alexandria database"}, "ground_state": {"method": "r²SCAN+U", "program": "dft", "energy_above_hull_meV_per_atom": 30, "magnetic_order": "ferrimagnetic", "kind_of_order_is_decided_in_this_method": false}, "notes_on_the_results": {"notes": ["Every transition is moved up by 1.30 eV, which makes the least direct gap 2.93 eV, as in HSE06. The band gap in HSE06 is 2.75 eV, and without a phonon or the flip of a spin nothing is absorbed between the two.", "The transition across r²SCAN+U's least direct gap, at the zone-boundary point k = (0.5, −0.5, 0), is weak: its Kane energy 2|p|²/m is 0.03 eV, as a mean over polarisations. The first transition at that point whose mean Kane energy is 1 eV or more lies 2.49 eV higher.", "Some polarisation reaches 1 per μm at 2.98 eV, and at 3.22 eV all of them do, a spread of 0.24 eV. The first polarisation lies at 27° from b and the last nearly perpendicular to the bc plane, 76° apart.", "Up to 10 eV, the mean ε₂, smoothed by 0.1 eV, has peaks of 0.45 at 3.4 eV and 6.4 at 5.7 eV.", "Sunlight (AM1.5G) offers 3.5 mA/cm² above the band gap of 2.75 eV, of which a film 500 nm thick on a mirror, with no reflection at its front, absorbs 1.6 by direct transitions. With only the radiative loss of a perfect absorber with that gap, a film's efficiency would be 3.6%.", "The remaining notes are on the crystal's structure and ground state.", "The magnetic order is undecided, since the lowest states are too close to rank with confidence.", "The gap depends on the order: in r²SCAN+U and on the same k-points, another state, with opposed spins and no net moment, has a gap that is 0.19 eV wider."]}, "run_times": {"this_property": ["HSE06 single point with band energies (28 atoms, 32 k-points, bands at 6 k-points, spin-polarised): 35 s on 16 vCPUs (AMD EPYC).", "r²SCAN+U single point with independent-particle optics (28 atoms, 168 k-points, 196 bands, k·p interpolation between the k-points, spin-polarised): 81 s on 16 vCPUs (AMD EPYC).", "r²SCAN+U single point with independent-particle optics (28 atoms, 168 k-points, 1 k-point for the optics, 66 empty bands, spin-polarised): 63 s on 16 vCPUs (AMD EPYC).", "Together these used 48 vCPU-minutes."]}}